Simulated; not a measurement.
{"formula": "Na5CoO2Te", "space_group": "P4/mmm", "property": "band gap", "method": {"name": "HSE06, without phonons or spin–orbit coupling, but for the values that name the coupling", "program": "dft", "known_error": "In our tests on 44 magnetic insulators of 3d metals, HSE06 missed the measured gap, mostly an edge of absorption, by 0.7 eV on average, and was usually too wide."}, "notes": ["Whether the gap is direct is judged in the zone of the magnetic cell, which is twice as large as the crystal's primitive cell and folds its bands.", "Excitations within a partly filled d shell can absorb light far below this gap.", "That is with the moments along c, and is only an estimate, since a magnet's band edges may be other states in the two methods.", "The remaining notes are on the crystal's structure and ground state.", "r²SCAN can choose the wrong magnetic order, or give one to a crystal that really has none."], "structure": {"cell": {"a": 4.746, "c": 8.155}, "sites": [["Na", "1a", 0, 0, 0], ["Na", "4i", 0, 0.5, 0.2663], ["Co", "1b", 0, 0, 0.5], ["O", "2g", 0, 0, 0.2871], ["Te", "1c", 0.5, 0.5, 0]], "relaxed_in": "r²SCAN", "starting_structure": "a calculated one from the Alexandria database"}, "values": {"band_gap_eV": 2.57, "gap_type": "direct", "least_direct_gap_eV": 2.57, "band_gap_with_spin_orbit_eV": 2.53}, "ground_state": {"method": "r²SCAN", "program": "dft", "energy_above_hull_meV_per_atom": 0, "band_gap_eV": 1.08, "band_gap_with_spin_orbit_eV": 1.04, "magnetic_order": "antiferromagnetic"}, "notes_on_the_results": {"notes": ["The gap with spin–orbit coupling is HSE06's, less the 0.04 eV that the coupling takes from the gap in r²SCAN on this structure."]}, "run_times": {"this_property": ["HSE06 single point with band energies (18 atoms, 3×3×3 k-mesh, bands at 4 k-points, spin-polarised): 79 s on 16 vCPUs (Intel Xeon)."]}}